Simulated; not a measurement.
{"material": "TiAl(101) on HfO₂(001) (tetragonal zirconia structure)", "family": "metal films on oxides and halides", "design": {"metal": "TiAl(101)", "substrate": "t-HfO2(001)"}, "interface": "TiAl(101) on HfO₂(001) (tetragonal zirconia structure)", "metal_structure": "L1₀", "model": "A clean film on a clean face, at 0 K. It is strained to a common cell with at least six of its atoms to a layer, and never to a smaller one or a multiple of that, even where the two lattices match, so it usually meets the face at many different sites. The work of adhesion is the work to part them, or twice the metal's surface energy if that is less. The contact angle follows from it by the Young–Dupré equation.", "method": "r²SCAN+rVV10 with PAW at 450 eV, in the DFT code. The learned potential PET-MAD searched for the face's reconstruction and the film's placing, and DFT relaxed the lowest that it found, with the ceramic's lower half held and the film's outer layers rigid. There is no dipole correction. Each material's crystal and surface energy, and an insulator's band edges, were calculated once beforehand, and aren't among this design's timed runs.", "check_against_measurements": {"summary": "The work of adhesion was compared with published wetting, mostly read at second hand (Harding 1970, Ogino 1973, Li 1992, Gladkikh 2015, and others). Nearly all is of liquid drops, whose works were divided by 0.78, the median ratio of the liquids' measured tensions to the calculated surface energies. On 46 pairs, changes were 0.73 J/m² off, against 0.84 for predicting none, but changes of substrate alone were no better than predicting none, and Fe, Co and Ni on silica came out about 1 J/m² too low. So the least change is supported only for a change of metal. A single contact angle, fitted to all pairs, does better, at 0.60. Pairs that reacted in the laboratory were left out, though some are allowed here, such as Ti on MgO. The angle was not scored, and the height and the barrier are unchecked. Three pairs that were found later, on Y₂O₃ and BaTiO₃, were missed by 0.4 to 0.6 J/m², and leave those figures nearly as they are. Only 16 of the listed crystals were compared, so the rest are unchecked, as are films of Sb, Bi and compounds.", "properties": {"work of adhesion": {"bar": "missed, with an error in a change of 0.73 J/m² where at most 0.45 was allowed, and 73% of signs right where 80% were needed", "least_change_taken_as_resolved": "0.8 J/m²"}}, "failed": {"a work of adhesion's change between two substrates": "an error in a change of 0.68 J/m², against a bar of 0.45 and 0.60 for predicting no change"}}, "known_limit": "The work to part is the strained film's, while the metal's surface energy is the unstrained one. The contact angle, the cap on the work of adhesion and any interface energy therefore mix the two, and may be biased where the strain changes the film's area by over 5%, as it does in this cell. The size of that bias wasn't calculated.", "warnings": ["The film is perfectly ordered, and none of its elements is let gather at a face. Its contact angle is only formal."], "caution": "Some of these results are doubtful; see the notes after them.", "work_of_adhesion_J_per_m2": 1.87, "work_to_part_J_per_m2": 1.87, "work_to_part_before_sides_relax_J_per_m2": 4.1, "work_to_part_by_PET_MAD_J_per_m2": 1.45, "given_back_as_sides_relax_J_per_m2": {"film": 0.23, "ceramic": 2.0}, "contact_angle_degrees": 95, "metal_surface_energy_J_per_m2": 2.05, "ceramic_surface_energy_mean_of_both_faces_J_per_m2": 1.74, "first_layer_above_highest_ceramic_atom_angstrom": 1.2, "first_layer_to_nearest_ceramic_atom": {"Al–O": {"least_angstrom": 1.88, "mean_angstrom": 2.47, "film_atoms": 6, "film_atoms_near_the_least": 2, "near_means_within_angstrom": 0.35}, "Al–Hf": {"least_angstrom": 2.84, "mean_angstrom": 3.05, "film_atoms": 6, "film_atoms_near_the_least": 5, "near_means_within_angstrom": 0.35}, "Ti–O": {"least_angstrom": 2.03, "mean_angstrom": 2.1, "film_atoms": 6, "film_atoms_near_the_least": 6, "near_means_within_angstrom": 0.35}, "Ti–Hf": {"least_angstrom": 2.81, "mean_angstrom": 3.07, "film_atoms": 6, "film_atoms_near_the_least": 4, "near_means_within_angstrom": 0.35}}, "in_the_top_angstrom_of_a_cell_of_the_bare_face": "1 O and 1 Hf", "area_angstrom2": 76.4, "film_principal_strains": [-0.0111, -0.0696], "angle_as_laid_between_film_shortest_in_plane_bond_and_face_shortest_repeat_degrees": 26.6, "k_mesh": [4, 3, 1], "electron_barrier_with_HSE06_edges_eV": 1.22, "ceramic_HSE06_gap_on_its_mesh_eV": 6.36, "barrier_range_over_the_middle_atoms_eV": 0.62, "barrier_definition": "The bulk's HSE06 conduction edge, lined up on the electrostatic potential at the slab's middle atoms, less the slab's r²SCAN+rVV10 Fermi level. The range is the span of those atoms' line-ups. That span is between single sites of a thin, relaxed slab, and isn't the mean's error. In 173 test designs the innermost atoms alone moved the mean by at most about 0.25 eV.", "bulk_HSE06_and_r2SCAN_edges_seconds_on_16_CPUs": 11, "crystals": ["TiAl is indexed in P4/mmm, with a = 2.806 Å, c = 4.057 Å, as DFT relaxed it. It started from the Materials Project's entry mp-1953, which PET-MAD relaxed first."], "structure_relaxed_by_PET_MAD": {"cell_angstrom": [[3.569, 7.137, 0.0], [-7.137, 7.137, 0.0], [0.0, 0.0, 29.475]], "elements": ["O", "O", "O", "O", "O", "O", "Hf", "Hf", "Hf", "Hf", "Hf", "Hf", "O", "O", "O", "O", "O", "O", "O", "O", "O", "O", "O", "O", "Hf", "Hf", "Hf", "Hf", "Hf", "Hf", "O", "O", "O", "O", "O", "O", "O", "O", "O", "O", "O", "O", "Hf", "Hf", "Hf", "Hf", "Hf", "Hf", "O", "O", "O", "O", "O", "O", "O", "O", "O", "O", "O", "O", "Hf", "Hf", "Hf", "Hf", "Hf", "Hf", "O", "O", "O", "O", "O", "O", "Ti", "Ti", "Ti", "Ti", "Ti", "Ti", "Al", "Al", "Al", "Al", "Al", "Al", "Ti", "Ti", "Ti", "Ti", "Ti", "Ti", "Al", "Al", "Al", "Al", "Al", "Al", "Ti", "Ti", "Ti", "Ti", "Ti", "Ti", "Al", "Al", "Al", "Al", "Al", "Al", "Ti", "Ti", "Ti", "Ti", "Ti", "Ti", "Al", "Al", "Al", "Al", "Al", "Al"], "positions_angstrom": [[-1.844, 3.571, 5.5], [-1.844, 7.14, 5.5], [-1.844, 10.708, 5.5], [-5.413, 7.14, 5.5], [1.724, 3.571, 5.5], [1.724, 7.14, 5.5], [-0.062, 10.708, 6.44], [-3.631, 7.139, 6.44], [-3.631, 10.708, 6.44], [3.506, 7.139, 6.44], [-0.062, 3.571, 6.44], [-0.062, 7.139, 6.44], [-3.628, 5.355, 7.374], [-3.628, 8.924, 7.374], [-3.628, 12.492, 7.374], [-0.059, 1.786, 7.374], [-0.059, 5.355, 7.374], [-0.059, 8.924, 7.374], [-1.828, 3.57, 8.092], [-1.828, 7.139, 8.092], [-1.828, 10.708, 8.092], [-5.396, 7.139, 8.092], [1.741, 3.57, 8.092], [1.741, 7.139, 8.092], [-1.78, 5.355, 9.068], [-1.78, 8.923, 9.068], [-5.349, 5.355, 9.068], [-5.349, 8.923, 9.068], [1.788, 5.355, 9.068], [-1.78, 1.786, 9.068], [-3.569, 5.353, 10.091], [-3.569, 8.922, 10.091], [-3.569, 12.49, 10.091], [0.0, 1.784, 10.091], [-0.0, 5.353, 10.091], [-0.0, 8.922, 10.091], [-1.75, 3.552, 10.745], [-1.769, 7.145, 10.663], [-1.792, 10.696, 10.636], [-5.329, 7.076, 10.752], [1.816, 3.583, 10.606], [1.768, 7.139, 10.722], [-3.597, 3.545, 11.564], [-3.545, 7.15, 11.69], [-3.581, 10.778, 11.621], [-7.153, 7.152, 11.64], [0.087, 3.524, 11.684], [-0.032, 7.146, 11.662], [-3.298, 5.275, 12.624], [-3.454, 9.003, 12.739], [-3.431, 12.552, 12.768], [0.522, 1.704, 12.566], [0.109, 5.421, 12.828], [0.086, 8.963, 12.767], [-1.331, 3.386, 13.384], [-1.731, 7.166, 13.207], [-1.686, 10.795, 13.228], [-4.861, 7.075, 13.521], [1.883, 3.671, 13.108], [2.006, 7.255, 13.398], [-1.748, 5.26, 14.004], [-1.683, 8.979, 14.075], [-1.594, 12.453, 14.421], [-5.203, 9.009, 14.163], [2.06, 5.369, 14.203], [1.743, 8.917, 14.491], [-3.371, 4.423, 15.083], [-4.584, 10.719, 15.524], [-3.408, 13.05, 15.402], [0.177, 1.762, 15.146], [-1.415, 6.123, 15.78], [-0.168, 8.561, 15.41], [-0.493, 10.16, 16.836], [0.618, 12.494, 16.93], [-3.465, 14.794, 16.78], [1.912, 14.89, 16.95], [-2.398, 17.178, 16.919], [-1.11, 19.511, 17.028], [0.395, 17.164, 16.716], [-2.013, 12.409, 17.242], [-6.081, 14.788, 17.085], [-0.788, 14.794, 16.947], [-5.013, 17.202, 17.217], [-3.741, 19.554, 16.939], [-3.403, 11.589, 19.34], [-2.202, 14.005, 19.334], [-6.412, 16.369, 19.37], [-1.002, 16.368, 19.258], [-5.176, 18.762, 19.349], [-3.974, 21.12, 19.296], [1.665, 16.392, 19.239], [-0.69, 11.606, 19.337], [-4.86, 13.977, 19.314], [0.485, 13.998, 19.276], [-3.694, 16.338, 19.296], [-2.504, 18.718, 19.308], [-2.038, 10.765, 21.668], [-0.848, 13.144, 21.668], [-5.011, 15.523, 21.668], [0.342, 15.523, 21.668], [-3.822, 17.902, 21.668], [-2.632, 20.281, 21.668], [3.018, 15.523, 21.668], [0.639, 10.765, 21.668], [-3.525, 13.144, 21.668], [1.828, 13.144, 21.668], [-2.335, 15.523, 21.668], [-1.146, 17.902, 21.668], [-0.69, 9.995, 23.975], [0.499, 12.374, 23.975], [-3.664, 14.753, 23.975], [1.689, 14.753, 23.975], [-2.475, 17.132, 23.975], [-1.285, 19.511, 23.975], [0.202, 17.132, 23.975], [-2.177, 12.374, 23.975], [-6.341, 14.753, 23.975], [-0.988, 14.753, 23.975], [-5.151, 17.132, 23.975], [-3.962, 19.511, 23.975]]}, "structure_relaxed_by_DFT": {"cell_angstrom": [[3.569, 7.137, 0.0], [-7.137, 7.137, 0.0], [0.0, 0.0, 29.475]], "elements": ["O", "O", "O", "O", "O", "O", "Hf", "Hf", "Hf", "Hf", "Hf", "Hf", "O", "O", "O", "O", "O", "O", "O", "O", "O", "O", "O", "O", "Hf", "Hf", "Hf", "Hf", "Hf", "Hf", "O", "O", "O", "O", "O", "O", "O", "O", "O", "O", "O", "O", "Hf", "Hf", "Hf", "Hf", "Hf", "Hf", "O", "O", "O", "O", "O", "O", "O", "O", "O", "O", "O", "O", "Hf", "Hf", "Hf", "Hf", "Hf", "Hf", "O", "O", "O", "O", "O", "O", "Ti", "Ti", "Ti", "Ti", "Ti", "Ti", "Al", "Al", "Al", "Al", "Al", "Al", "Ti", "Ti", "Ti", "Ti", "Ti", "Ti", "Al", "Al", "Al", "Al", "Al", "Al", "Ti", "Ti", "Ti", "Ti", "Ti", "Ti", "Al", "Al", "Al", "Al", "Al", "Al", "Ti", "Ti", "Ti", "Ti", "Ti", "Ti", "Al", "Al", "Al", "Al", "Al", "Al"], "positions_angstrom": [[-1.844, 3.571, 5.5], [-1.844, 7.14, 5.5], [-1.844, 10.708, 5.5], [-5.413, 7.14, 5.5], [1.724, 3.571, 5.5], [1.724, 7.14, 5.5], [-0.062, 10.708, 6.44], [-3.631, 7.139, 6.44], [-3.631, 10.708, 6.44], [3.506, 7.139, 6.44], [-0.062, 3.571, 6.44], [-0.062, 7.139, 6.44], [-3.628, 5.355, 7.374], [-3.628, 8.924, 7.374], [-3.628, 12.492, 7.374], [-0.059, 1.786, 7.374], [-0.059, 5.355, 7.374], [-0.059, 8.924, 7.374], [-1.828, 3.57, 8.092], [-1.828, 7.139, 8.092], [-1.828, 10.708, 8.092], [-5.396, 7.139, 8.092], [1.741, 3.57, 8.092], [1.741, 7.139, 8.092], [-1.78, 5.355, 9.068], [-1.78, 8.923, 9.068], [-5.349, 5.355, 9.068], [-5.349, 8.923, 9.068], [1.788, 5.355, 9.068], [-1.78, 1.786, 9.068], [-3.569, 5.353, 10.091], [-3.569, 8.922, 10.091], [-3.569, 12.49, 10.091], [0.0, 1.784, 10.091], [0.0, 5.353, 10.091], [0.0, 8.922, 10.091], [-1.753, 3.535, 10.691], [-1.759, 7.147, 10.655], [-1.785, 10.696, 10.638], [-5.334, 7.081, 10.712], [1.81, 3.579, 10.599], [1.773, 7.136, 10.694], [-3.576, 3.51, 11.6], [-3.541, 7.106, 11.705], [-3.583, 10.743, 11.658], [-7.155, 7.1, 11.657], [0.075, 3.468, 11.719], [-0.019, 7.104, 11.715], [-3.287, 5.252, 12.573], [-3.474, 8.966, 12.719], [-3.477, 12.509, 12.743], [0.44, 1.654, 12.568], [0.045, 5.346, 12.79], [0.025, 8.929, 12.735], [-1.47, 3.343, 13.311], [-1.754, 7.124, 13.202], [-1.729, 10.783, 13.227], [-4.929, 7.03, 13.435], [1.834, 3.603, 13.102], [1.864, 7.17, 13.333], [-1.79, 5.221, 14.033], [-1.75, 8.968, 14.089], [-1.711, 12.457, 14.427], [-5.205, 8.934, 14.203], [1.965, 5.305, 14.237], [1.717, 8.854, 14.456], [-3.454, 4.572, 15.071], [-4.539, 10.666, 15.474], [-3.509, 13.091, 15.297], [0.129, 1.783, 15.075], [-1.39, 6.178, 15.729], [-0.19, 8.61, 15.362], [-0.483, 10.243, 16.765], [0.654, 12.521, 16.929], [-3.448, 14.865, 16.74], [1.892, 14.957, 16.891], [-2.389, 17.224, 16.887], [-1.105, 19.591, 17.003], [0.401, 17.24, 16.71], [-1.982, 12.457, 17.256], [-6.08, 14.852, 17.075], [-0.803, 14.822, 16.871], [-5.005, 17.247, 17.137], [-3.74, 19.606, 16.881], [-3.408, 11.64, 19.314], [-2.205, 14.053, 19.324], [-6.419, 16.42, 19.344], [-0.984, 16.41, 19.179], [-5.16, 18.79, 19.314], [-3.964, 21.155, 19.199], [1.665, 16.433, 19.204], [-0.687, 11.655, 19.304], [-4.858, 14.024, 19.278], [0.484, 14.048, 19.227], [-3.701, 16.39, 19.24], [-2.497, 18.758, 19.261], [-2.043, 10.802, 21.618], [-0.854, 13.181, 21.618], [-5.017, 15.56, 21.618], [0.336, 15.56, 21.618], [-3.828, 17.939, 21.618], [-2.638, 20.318, 21.618], [3.012, 15.56, 21.618], [0.633, 10.802, 21.618], [-3.53, 13.181, 21.618], [1.823, 13.181, 21.618], [-2.341, 15.56, 21.618], [-1.151, 17.939, 21.618], [-0.696, 10.032, 23.926], [0.494, 12.411, 23.926], [-3.67, 14.79, 23.926], [1.683, 14.79, 23.926], [-2.48, 17.169, 23.926], [-1.291, 19.548, 23.926], [0.196, 17.169, 23.926], [-2.183, 12.411, 23.926], [-6.346, 14.79, 23.926], [-0.993, 14.79, 23.926], [-5.157, 17.169, 23.926], [-3.967, 19.548, 23.926]]}, "notes_on_the_results": {"warnings": ["The ceramic's top, from which the height is taken, is at its highest O, and 0.46 Å above the bare face's. Of the atoms in its outer 1 Å, 2 of 6 O have risen by 0.21 to 0.46 Å, 1 of 6 Hf has risen by 0.13 Å, 2 of 6 O have sunk by 0.19 Å and 3 of 6 Hf have sunk by 0.13 to 0.30 Å. The rest have kept their heights within 0.1 Å.", "Relaxed from where they part, the two sides would give 2.04 J/m². The work to part is less, since a side lies lower when it's relaxed as it was first made."]}, "run_times": ["search of a film's placings with PET-MAD (120 atoms): 216 s on 16 vCPUs (AMD EPYC).", "r²SCAN+rVV10 relaxation of a slab, 6 runs (48 to 120 atoms): 31 to 2,062 s each on 16 vCPUs (AMD EPYC, Intel Xeon).", "r²SCAN+rVV10 levels of a slab (120 atoms): 93 s on 16 vCPUs (AMD EPYC)."]}